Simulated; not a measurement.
{"formula": "CdGeN2", "space_group": "Pna2_1", "property": "band gap under pressure", "method": {"name": "r²SCAN, from cells of slightly less and more volume with the shape and atoms relaxed, at 0 K", "program": "dft", "known_error": "In our tests of r²SCAN on nine mostly stiff crystals without moments, the gap's dE/d ln V was on average 1.0 eV from the measured one and its dE/dP 7 meV per GPa, though a soft crystal's error per GPa can be many times that."}, "notes": ["The remaining notes are on the crystal's structure and ground state.", "The gap in r²SCAN is typically 20 to 30% too narrow, by our tests."], "structure": {"cell": {"a": 5.613, "b": 6.891, "c": 5.425}, "sites": [["Cd", "4a", 0.0789, 0.1236, 0], ["Ge", "4a", 0.0662, 0.6254, 0.0033], ["N", "4a", 0.0475, 0.5928, 0.3435], ["N", "4a", 0.1143, 0.1576, 0.4151]], "relaxed_in": "r²SCAN", "starting_structure": "a calculated one from the Materials Project"}, "values": {"gap_slope_with_pressure_meV_per_GPa": 36.8, "gap_slope_with_log_volume_eV": -5.97, "least_direct_gap_slope_with_log_volume_eV": -5.05, "hydrostatic_bulk_modulus_GPa": 162}, "ground_state": {"method": "r²SCAN", "program": "dft", "energy_above_hull_meV_per_atom": 0, "band_gap_eV": 1.45, "magnetic_order": "none"}, "notes_on_the_results": {"notes": ["With 2% less and more volume (steps of 0.02 in ln V), and the shape and atoms relaxed, the pressure changes by +3.39 and −3.10 GPa, which is a bulk modulus of 162 GPa. Each 1% of volume changes a by 0.39%, b by 0.30% and c by 0.32%.", "The r²SCAN gap changes by +115 meV when squeezed and by −124 meV when stretched, so dE/d ln V is −5.97 eV and dE/dP is 36.8 meV per GPa.", "The least direct gap changes by +100 meV when squeezed and by −102 meV when stretched, so its dE/d ln V is −5.05 eV and its dE/dP is 31.1 meV per GPa."]}, "run_times": {"this_property": ["r²SCAN relaxation in a fixed cell, 6 runs (16 atoms, 200 k-points): from 14 s (2 steps) to 25 s (5 steps) on 16 vCPUs (AMD EPYC), summing to 1.9 min.", "r²SCAN single point with band energies, 3 runs (16 atoms, 48 k-points): from 20 s (bands at 42 k-points) to 20 s (bands at 43 k-points) on 4 vCPUs (AMD EPYC), summing to 60 s.", "Together these used 34 vCPU-minutes."]}}